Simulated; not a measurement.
{"formula": "AuTiF6", "space_group": "P-1", "property": "band gap", "method": {"name": "HSE06, without phonons or spin–orbit coupling, but for the values that name the coupling", "program": "dft", "known_error": "We have no test on such magnets, and in our tests on 44 magnetic insulators of 3d metals HSE06 missed the measured gap by 0.7 eV on average."}, "notes": ["Whether the gap is direct is judged in the zone of the magnetic cell, which is twice as large as the crystal's primitive cell and folds its bands.", "That is with the moments along c, and is only an estimate, since a magnet's band edges may be other states in the two methods.", "The remaining notes are on the crystal's structure and ground state.", "r²SCAN+U+rVV10 can choose the wrong magnetic order, or give one to a crystal that really has none."], "structure": {"cell": {"a": 4.999, "b": 5.008, "c": 5.47, "alpha": 66.73, "beta": 87.76, "gamma": 61.4}, "sites": [["Au", "1a", 0, 0, 0], ["Ti", "1f", 0.5, 0, 0.5], ["F", "2i", 0.1393, 0.1459, 0.2626], ["F", "2i", 0.2425, 0.1888, 0.7228], ["F", "2i", 0.4847, 0.3965, 0.2959]], "relaxed_in": "r²SCAN+U+rVV10 (U = 1.4 eV on Ti)", "starting_structure": "a calculated one from the Alexandria database"}, "values": {"band_gap_eV": 3.03, "gap_type": "indirect", "least_direct_gap_eV": 3.1, "band_gap_with_spin_orbit_eV": 2.89, "sizes_of_the_largest_moments_within_atomic_spheres_μB": {"Au": 0.64}}, "ground_state": {"method": "r²SCAN+U+rVV10", "program": "dft", "energy_above_hull_meV_per_atom": 49, "band_gap_eV": 1.47, "band_gap_with_spin_orbit_eV": 1.34, "magnetic_order": "antiferromagnetic"}, "notes_on_the_results": {"notes": ["The gap with spin–orbit coupling is HSE06's, less the 0.14 eV that the coupling takes from the gap in r²SCAN+U+rVV10 on this structure."]}, "run_times": {"this_property": ["HSE06 single point with band energies (16 atoms, 36 k-points, bands at 9 k-points, spin-polarised): 57 s on 16 vCPUs (AMD EPYC)."]}}